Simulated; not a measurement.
{"formula": "ScHfZnIn", "space_group": "P4mm", "property": "plasma frequency and Fermi velocity", "method": {"name": "r²SCAN", "program": "The DFT code and BoltzTraP2 26.3.1", "known_error": "In our tests on 28 metals, its plasma frequencies missed the measured ones by 13% in the median and were mostly too high, most of all in the magnets Fe and FeSn, at 1.7 and 2.6 times the measured."}, "notes": ["BoltzTraP2 interpolated the bands from 243 irreducible k-points. The sums over the Fermi surface are at 300 K, without spin–orbit coupling. The plasma frequency is Drude's, unscreened. All electrons are taken to have one mean free path λ, which isn't calculated. Correlations that make electrons heavier are left out.", "These are the figures of the magnetic order that is given, and can change much with that order."], "caution": "The crystal's structure or ground state is in some doubt; see the notes after the results.", "structure": {"cell": {"a": 3.163, "c": 7.942}, "sites": [["Sc", "1a", 0, 0, 0], ["Hf", "1a", 0, 0, 0.4574], ["Zn", "1b", 0.5, 0.5, 0.233], ["In", "1b", 0.5, 0.5, 0.7294]], "relaxed_in": "r²SCAN", "starting_structure": "a calculated one from the Alexandria database"}, "values": {"plasma_frequency_eV": 3.01, "rms_fermi_velocity_1e5_m_per_s": 3.85, "resistivity_times_mean_free_path_1e-16_ohm_m2": 24.2, "lowest_plasma_frequency_eV": 2.3, "highest_plasma_frequency_eV": 3.31, "resistivity_times_mean_free_path_along_best_axis_1e-16_ohm_m2": 20.4, "resistivity_times_mean_free_path_along_worst_axis_1e-16_ohm_m2": 38.5, "spin_polarisation_of_current_percent": -27}, "ground_state": {"method": "r²SCAN", "program": "dft", "energy_above_hull_meV_per_atom": 65, "magnetic_order": "ferromagnetic", "kind_of_order_is_decided_in_this_method": false}, "notes_on_the_results": {"notes": ["The plasma frequency is 3.31 eV in the ab plane and 2.30 along c, with a root mean square of 3.01.", "The resistivity times λ is 20.4 × 10⁻¹⁶ Ω m² in the ab plane and 38.5 along c, with a harmonic mean of 24.2.", "The mean plasma frequency is 1.82 eV for the majority spin and 2.39 eV for the minority spin, which add in squares. In these sums the two spins have 0.26 and 0.20 states per eV and atom, with root-mean-square velocities of 3.10 and 4.65 × 10⁵ m/s. With one relaxation time, the current's spin polarisation is 27%, in favour of the minority spin.", "The remaining notes are on the crystal's structure and ground state.", "The magnetic order is undecided, since the lowest states are too close to rank with confidence. DFT often gives a metal weak moments that the real one lacks, so this one's may not be real."]}, "run_times": {"this_property": ["r²SCAN single point with band energies, 3 runs (4 atoms, 2,700 k-points, spin-polarised): from 19 s (bands at 243 k-points) to 22 s (bands at 320 k-points) on 16 vCPUs (AMD EPYC), summing to 61 s.", "BoltzTraP2, band interpolation and Boltzmann transport, 2 runs (4 atoms, 10 bands): 13 s (105 irreducible k-points) and 13 s (243 irreducible k-points) on 4 vCPUs (AMD EPYC).", "Together these used 18 vCPU-minutes."]}}